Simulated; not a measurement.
{"material": "amorphous Ta₈₃Ba₁₇ oxide", "family": "optical oxide films and glasses", "design": {"base": "Ta", "second": "Ba", "second_percent": 17, "third": null, "third_percent": 0, "fourth": null, "fourth_percent": 0}, "nominal_atomic_percent": {"Ba": 5.24, "O": 69.18, "Ta": 25.58}, "method": "One cell of this glass, which learned potentials quenched from the melt and DFT then relaxed. One cell's values scatter about the glass's. Springs kept the hot anions from pairing. So fast a quench leaves more disorder than a real glass has, and the composition may really crystallise or unmix. VASP then calculated the cells in r²SCAN+rVV10 at one k-point, without spin. A cell counts as relaxed if no force is over 0.15 eV/Å. A learned potential proposes how the ions follow a strain or a field, and directions in which it slides are pinned. That can leave one cell's modulus a fifth too high. The moduli are Voigt's averages, an upper bound. Neighbours are counted within 1.32 times the cation's usual distance to its three nearest anions, and their means are over the cations. The mean bond length averages each kind of bond's median. The formation energy is from the elements' crystals and molecules, whose runs had their own cutoff and k-meshes, with no correction. The electrons' responses are plain r²SCAN's. The spectrum is of independent electrons on a finer mesh, with the empty bands raised by HSE06's shift. Tauc's line is fitted where α is 30,000 to 200,000 per cm, and no gap is given where it ends well below the cells' lowest transitions. The index is at 633 nm, from ε∞ in a finite field, with that spectrum's dispersion.", "check_against_measurements": {"summary": "Against measurements on dense films and bulk glasses of oxides and oxynitrides, this method's mean error, and its root-mean-square error in a change, were: density 1% low and 5% (45 cases); Young's modulus 18% low and 21% (29 cases); index 1% high and 3% (34 cases); dielectric constant κ 3% low and 37% (76 cases); Tauc gap 13% low and 23% (31 cases, and 1 with no value). Over amorphous materials of all sorts, they were 1% high and 2% for 50 bond lengths, and 1% high and 13% for 53 coordination numbers. No formation energy or thermal conductivity was compared.", "properties": {"density": {"bar": "met", "least_change_taken_as_resolved": "12%"}, "Young's modulus": {"bar": "missed, with an error in a change of 21% (23% among films), against a bar of 11% and 64% for predicting no change", "least_change_taken_as_resolved": "26%"}, "refractive index": {"bar": "missed, with an error in a change of 4.1% among films, against a bar of 3.5% and 19% for predicting no change", "least_change_taken_as_resolved": "7%"}, "dielectric constant κ": {"bar": "missed, with an error in a change of 37% (45% among films), against a bar of 15% and 90% for predicting no change", "least_change_taken_as_resolved": "57%"}, "Tauc gap": {"bar": "missed, with an error in a change of 23%, against a bar of 9% and 39% for predicting no change", "least_change_taken_as_resolved": "26%"}, "mean bond length": {"bar": "missed, with an error in a change of 2.7% among films, against a bar of 2% and 22% for predicting no change", "least_change_taken_as_resolved": "4%"}, "mean coordination number": {"bar": "missed, with an error in a change of 13% (15% among films), against a bar of 10% and 69% for predicting no change", "least_change_taken_as_resolved": "17%"}}}, "atoms_in_the_cell": {"Ba": 5, "O": 70, "Ta": 26}, "density_g_per_cm3": 7.145, "youngs_modulus_gpa": 80.573, "mean_coordination": 6.226, "mean_bond_length_angstrom": 2.179, "formation_energy_ev_per_atom": -3.118, "static_dielectric_constant": 18.62, "refractive_index": 2.042, "tauc_gap_ev": 4.773, "bulk_modulus_gpa": 63.806, "shear_modulus_gpa": 31.241, "electronic_dielectric_constant": 4.01, "hse06_gap_between_levels_at_gamma_ev": 4.758, "failures": [], "structure_from_the_learned_potential": {"cubic_cell_side_angstrom": 11.527, "positions_angstrom": {"Ba": [[8.441, 11.217, 7.213], [7.97, 1.694, 2.885], [9.896, 9.87, 10.894], [1.546, 6.225, 5.433], [4.181, 8.796, 7.997]], "O": [[0.516, 6.103, 0.64], [10.024, 0.475, 9.479], [9.204, 6.974, 7.16], [3.164, 9.155, 4.452], [10.845, 4.934, 5.938], [3.807, 5.959, 6.597], [5.25, 2.51, 2.378], [7.059, 8.479, 8.227], [9.067, 1.994, 0.478], [4.528, 4.862, 0.742], [9.488, 11.467, 4.478], [0.594, 7.939, 7.21], [4.093, 2.242, 5.363], [10.244, 2.808, 9.278], [0.913, 10.879, 8.882], [10.878, 2.049, 3.506], [7.401, 5.781, 9.629], [4.083, 6.78, 3.94], [7.195, 4.025, 2.102], [4.006, 0.038, 3.469], [8.96, 4.163, 3.877], [0.583, 11.435, 3.313], [6.047, 11.405, 1.818], [5.766, 3.207, 7.32], [7.739, 9.45, 2.728], [4.971, 8.748, 2.053], [0.198, 8.494, 1.072], [10.405, 8.09, 3.55], [3.545, 4.245, 3.407], [5.175, 1.512, 11.379], [3.183, 0.087, 0.51], [2.264, 10.081, 6.713], [5.761, 7.964, 5.859], [7.395, 3.024, 9.663], [8.411, 9.186, 5.506], [2.596, 6.304, 10.061], [7.612, 0.264, 10.216], [11.236, 0.379, 6.989], [9.219, 7.658, 9.77], [0.583, 11.186, 0.206], [7.895, 6.676, 4.608], [5.331, 7.372, 10.317], [3.093, 7.251, 0.942], [1.464, 7.275, 3.085], [1.25, 3.54, 4.747], [10.272, 9.387, 8.069], [8.592, 4.015, 7.554], [11.354, 10.118, 5.344], [6.953, 1.242, 5.531], [2.315, 9.646, 2.106], [4.588, 11.213, 6.192], [11.394, 5.218, 3.267], [1.503, 1.458, 10.014], [10.138, 10.296, 2.098], [7.512, 8.56, 0.06], [2.673, 1.901, 2.397], [5.996, 0.653, 8.188], [3.838, 11.251, 9.408], [9.32, 6.327, 1.903], [11.029, 5.493, 8.48], [6.303, 6.253, 2.28], [0.223, 7.808, 9.919], [5.916, 4.742, 4.359], [6.63, 5.84, 6.931], [2.289, 9.235, 10.653], [0.594, 2.843, 7.718], [5.041, 4.76, 9.393], [10.354, 2.432, 5.862], [1.8, 0.863, 5.158], [5.644, 10.184, 11.052]], "Ta": [[5.641, 0.287, 10.121], [10.638, 7.393, 8.409], [4.326, 5.833, 10.665], [10.504, 3.935, 7.538], [9.337, 9.619, 3.724], [7.945, 5.623, 2.958], [11.248, 6.778, 2.228], [7.328, 7.606, 9.889], [11.253, 0.705, 4.924], [8.762, 1.857, 10.272], [3.142, 10.92, 5.059], [1.55, 7.491, 11.239], [2.753, 2.7, 4.09], [6.856, 4.375, 8.332], [5.481, 1.501, 6.5], [3.205, 8.043, 2.748], [7.689, 7.586, 6.256], [10.725, 3.743, 4.372], [0.402, 9.913, 7.121], [0.126, 1.325, 8.772], [4.308, 0.951, 1.773], [5.164, 6.177, 5.446], [5.302, 4.47, 2.477], [0.596, 10.34, 1.838], [2.227, 11.156, 10.438], [6.365, 9.603, 1.309]]}}, "structure_relaxed_by_dft": {"cubic_cell_side_angstrom": 11.481, "positions_angstrom": {"Ba": [[8.459, 11.231, 7.184], [7.929, 1.705, 2.886], [9.866, 9.826, 10.826], [1.563, 6.13, 5.362], [4.212, 8.84, 8.079]], "O": [[0.478, 6.1, 0.573], [10.015, 0.492, 9.443], [9.137, 6.953, 7.101], [3.193, 9.066, 4.432], [10.789, 4.938, 5.876], [3.768, 5.749, 6.526], [5.24, 2.482, 2.415], [7.018, 8.444, 8.217], [9.119, 2.056, 0.525], [4.406, 4.773, 0.77], [9.429, 11.433, 4.503], [0.546, 7.892, 7.079], [4.045, 2.144, 5.41], [10.224, 2.816, 9.215], [0.954, 10.861, 8.792], [10.622, 2.073, 3.468], [7.408, 5.748, 9.625], [4.084, 6.714, 3.896], [7.131, 4.036, 2.05], [4.016, 0.033, 3.469], [8.844, 4.213, 3.886], [0.526, 0.099, 3.206], [6.077, 11.345, 1.806], [5.725, 3.172, 7.332], [7.713, 9.37, 2.778], [4.928, 8.736, 2.031], [0.176, 8.487, 1.055], [10.391, 8.037, 3.58], [3.551, 4.169, 3.515], [5.17, 1.513, 11.369], [3.178, 0.05, 0.522], [2.28, 9.989, 6.683], [5.648, 7.922, 5.907], [7.368, 2.991, 9.647], [8.35, 9.194, 5.53], [2.586, 6.341, 9.954], [7.649, 0.273, 10.299], [11.196, 0.378, 6.923], [9.196, 7.631, 9.701], [0.575, 11.144, 0.171], [7.769, 6.735, 4.579], [5.338, 7.33, 10.35], [3.101, 7.192, 0.881], [1.465, 7.197, 3.021], [1.176, 3.394, 4.661], [10.245, 9.379, 8.01], [8.539, 4.004, 7.529], [11.317, 10.089, 5.235], [6.939, 1.253, 5.506], [2.262, 9.599, 2.15], [4.641, 11.093, 6.214], [11.341, 5.169, 3.178], [1.526, 1.485, 9.972], [10.092, 10.248, 2.133], [7.555, 8.507, 0.111], [2.68, 1.893, 2.343], [6.062, 0.619, 8.19], [3.864, 11.26, 9.381], [9.248, 6.345, 1.893], [11.0, 5.471, 8.415], [6.21, 6.263, 2.207], [0.234, 7.826, 9.819], [5.983, 4.75, 4.312], [6.589, 5.807, 6.926], [2.3, 9.224, 10.588], [0.618, 2.845, 7.65], [5.038, 4.773, 9.417], [10.282, 2.441, 5.852], [1.8, 0.771, 5.125], [5.68, 10.102, 10.973]], "Ta": [[5.684, 0.289, 10.112], [10.586, 7.347, 8.323], [4.257, 5.833, 10.688], [10.443, 3.905, 7.468], [9.322, 9.564, 3.775], [7.84, 5.649, 2.937], [11.178, 6.772, 2.176], [7.305, 7.571, 9.889], [11.176, 0.757, 4.866], [8.779, 1.877, 10.279], [3.187, 10.824, 5.069], [1.525, 7.485, 11.154], [2.729, 2.581, 4.088], [6.803, 4.352, 8.344], [5.475, 1.458, 6.507], [3.2, 7.991, 2.722], [7.594, 7.598, 6.263], [10.618, 3.78, 4.306], [0.399, 9.872, 7.039], [0.158, 1.336, 8.709], [4.322, 0.935, 1.761], [5.144, 6.107, 5.442], [5.244, 4.448, 2.472], [0.575, 10.353, 1.832], [2.235, 11.144, 10.386], [6.383, 9.538, 1.331]]}}, "run_times": ["melt and quench on the learned potential PET-MAD-S 1.6 (with VASP's single points, to correct its pressure), 6 runs (101 to 103 atoms): 9,296 to 19,247 s each on 4 vCPUs (AMD EPYC).", "r²SCAN+rVV10 relaxation in VASP, 6 runs (101 to 103 atoms): 757 to 4,687 s each on 16 vCPUs (AMD EPYC, Intel Xeon).", "r²SCAN response to a field in VASP, 4 runs (101 to 103 atoms): 2,161 to 4,337 s each on 16 vCPUs (AMD EPYC).", "r²SCAN+rVV10 force constants in VASP, 4 runs (101 to 103 atoms): 706 to 1,718 s each on 16 vCPUs (AMD EPYC, Intel Xeon).", "r²SCAN+rVV10 elastic constants in VASP, 5 runs (101 to 103 atoms): 1,154 to 2,256 s each on 16 vCPUs (AMD EPYC, Intel Xeon).", "HSE06 levels in VASP, 4 runs (101 to 103 atoms): 360 to 554 s each on 16 vCPUs (AMD EPYC, Intel Xeon).", "r²SCAN optical spectrum in VASP, 4 runs (101 to 103 atoms): 824 to 1,915 s each on 16 vCPUs (AMD EPYC, Intel Xeon).", "r²SCAN response to a field in VASP (again, by damped steps, as the Born charges had missed their sum rule) (101 atoms): 3,526 s on 16 vCPUs (AMD EPYC).", "r²SCAN+rVV10 elastic constants in VASP, with no result: 1,569 s on 16 vCPUs (Intel Xeon)."]}